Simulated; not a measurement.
{"formula": "CuAu5Si", "space_group": "P4/mmm", "property": "Bader charges", "method": {"name": "r²SCAN, with Bader's analysis of the density", "program": "our DFT code", "known_error": "In our tests on over 100 crystals, our DFT code's and VASP's mean charges of an element differed by 0.01 e in the median, and by about 0.3 e at most, in perchlorates, where our DFT code's match a calculation with all the electrons."}, "notes": ["Sites are numbered by element in the order of the structure's list, and are given only where an element's atoms differ by 0.05 e or more.", "A Bader charge is not an oxidation state: in a salt it's usually smaller, and in an alloy it also counts how the atoms share the space.", "Our own script averages the atoms' charges, and gives any maximum of the density on a bond between two like atoms of a non-metal or metalloid to those atoms.", "Electrons between the atoms, as in an electride, count as an atom's unless the density has a maximum there.", "The values leave out spin–orbit coupling."], "structure": {"cell": {"a": 4.145, "c": 6.859}, "sites": [["Cu", "1a", 0, 0, 0], ["Au", "1c", 0.5, 0.5, 0], ["Au", "4i", 0, 0.5, 0.2837], ["Si", "1d", 0.5, 0.5, 0.5]], "relaxed_in": "r²SCAN", "starting_structure": "a calculated one from the Open Quantum Materials Database"}, "values": {"mean_charges_e": {"Cu": 0.42, "Au": -0.29, "Si": 1.04}, "charges_of_unlike_sites_e": {"Au1": -0.17, "Au2": -0.32}, "mean_basin_volumes_Å3": {"Cu": 11.8, "Au": 19.1, "Si": 10.3}}, "ground_state": {"method": "r²SCAN", "program": "our DFT code", "energy_above_hull_meV_per_atom": 33, "magnetic_order": "none"}, "run_times": {"this_property": ["Our DFT code, r²SCAN single point with Bader charges (7 atoms, 720 k-points): 19 s on 4 vCPUs (AMD EPYC)."]}}